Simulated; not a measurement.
{"formula": "Li3HoSb2", "space_group": "P-3m1", "property": "Mössbauer parameters", "of": {"nucleus": "121Sb"}, "method": {"name": "r²SCAN", "program": "our DFT code", "known_error": "In our tests its isomer shifts missed 16 measured ones by 0.5 mm/s on average, and its quadrupole couplings missed 83 measured ones of various elements, three of them Sb's, by 10% in the median."}, "notes": ["The parameters are for atoms at rest. Velocities are for the γ ray of 37.13 keV. The coupling is eQVzz, for the ground level's tabulated quadrupole moment Q of −543 mb (Stone, IAEA, INDC(NDS)-0833, 2021).", "The isomer shift is against InSb, from the density at the nucleus by a straight line that is fitted to the measured shifts of 16 sites. In our tests that line put InSb itself at +0.47 mm/s, and not at zero. How well it ranks similar crystals hasn't been tested. Any hyperfine field from the 4f moments of Ho is left out.", "Spin–orbit coupling is left out, which can move the gradients at and beside Sb. In our tests it moved some heavy elements' by next to nothing, and Bi's in Bi₂Se₃ by over half.", "The remaining notes are on the crystal's structure and ground state.", "Ho is calculated as trivalent, with its 4f electrons held in the core, so their moment and levels are left out. Its PAW file is pslibrary's, regenerated with an added f projector that was set by agreement with VASP.", "The ground state's values with spin–orbit coupling are our DFT code's without it, plus the changes that VASP finds in r²SCAN, since our DFT code can't add it with our PAW files that hold 4f electrons in the core."], "caution": "The crystal's structure or ground state is in some doubt; see the notes after the results.", "structure": {"cell": {"a": 4.519, "c": 7.15}, "sites": [["Li", "1a", 0, 0, 0], ["Li", "2d", "1/3", "2/3", 0.1478], ["Ho", "1b", 0, 0, 0.5], ["Sb", "2d", "1/3", "2/3", 0.7469]], "relaxed_in": "r²SCAN", "starting_structure": "a calculated one from the Materials Project"}, "values": {"sites": {"Sb": {"isomer_shift_mm_per_s": 1.76, "quadrupole_coupling_mm_per_s": -0.23, "Vzz_1e21_V_per_m2": 0.53, "asymmetry": 0, "Vzz_axis": "along c (towards a neighbouring Li)"}}}, "ground_state": {"method": "r²SCAN", "program": "our DFT code", "energy_above_hull_meV_per_atom": 0, "magnetic_order_without_4f_moments": "none"}, "notes_on_the_results": {"notes": ["By Löwdin's projections, Sb's valence shell holds 1.58 s and 4.46 p electrons, of which the p orbital along the axis of Vzz holds 1.49 electrons, and the two across it 1.49 each on average. These counts move charge from anions to cations, so they compare only between sites with like neighbours, and to about 0.03 electron. In our tests an imbalance of under 0.2 electron followed the gradient poorly. In a few test crystals an s electron was worth about −19 mm/s of shift, and a p electron +1.", "The remaining notes are on the crystal's structure and ground state.", "The ground state's bands, in r²SCAN, touch or overlap only slightly, and that functional can close a real gap."]}, "run_times": {"this_property": ["Our DFT code, r²SCAN single point with electric field gradients (6 atoms, 3,600 k-points): 5 s on 16 vCPUs (AMD EPYC).", "Our DFT code, r²SCAN single point with electric field gradients (6 atoms, 1,728 k-points): 12 s on 4 vCPUs (AMD EPYC).", "Our DFT code, r²SCAN single point (6 atoms, 847 k-points): 9 s on 4 vCPUs (AMD EPYC).", "Together these used 2.7 vCPU-minutes."]}}